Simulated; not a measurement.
{"formula": "CaRh4In", "space_group": "F-43m", "property": "relaxed structure and formation energy", "method": {"name": "r²SCAN", "program": "dft", "known_error": "On alloys and other crystals with few anions or none in our tests, it missed measured formation enthalpies by 0.05 eV per atom and volumes by 1.5% on average. Its competing phases and elements may have used any of our builds. Put on one zero, their energies agreed within 0.13 meV per atom in nine of ten, but about one magnetic run in fifty ended in another state."}, "notes": ["A learned potential took the relaxation's first steps, and DFT finished it. No distortion of lower symmetry was looked for, except any that an order of spins or orbitals brings, so the crystal may be unstable against one.", "The hull is built from a list of measured and predicted phases of these elements, in the same method. Most of those were relaxed by a learned potential and then loosely by DFT, which in a few left the potential's cell as it was.", "In our tests the cohesive energies of 22 transition metals missed by 0.4 eV per atom on average, and a compound carries its elements' errors in proportion.", "The states at the Fermi level are averaged over about 0.1 eV.", "The formation energy is relative to fcc Ca, fcc Rh and tetragonal In.", "Our list of phases has no other structure of this formula, so none was compared."], "structure": {"cell": {"a": 7.401}, "sites": [["Ca", "4a", 0, 0, 0], ["Rh", "16e", 0.6245, 0.6245, 0.6245], ["In", "4c", 0.25, 0.25, 0.25]], "relaxed_in": "r²SCAN", "before_relaxation": {"source": "a calculated one from the Alexandria database", "space_group": "F-43m", "cell": {"a": 7.472}, "sites": [["Ca", "4a", 0, 0, 0], ["Rh", "16e", 0.6247, 0.6247, 0.6247], ["In", "4c", 0.25, 0.25, 0.25]]}}, "values": {"formation_energy_eV_per_atom": -0.31, "energy_above_hull_meV_per_atom": 85, "cohesive_energy_eV_per_atom": 4.68, "band_gap_eV": 0.0, "states_at_fermi_level_per_eV_per_atom": 0.72, "unenhanced_sommerfeld_coefficient_mJ_per_K2_per_mol_of_atoms": 1.71, "density_g_per_cm3": 9.28, "volume_Å3_per_atom": 16.89, "magnetic_order": "none", "dimensions_of_bonding": 3, "is_polar": false, "nearest_neighbours_Å": {"Rh–Rh": 2.61, "Ca–Rh": 3.07, "Rh–In": 3.07}, "neighbours": {"Ca": "12 Rh at 3.07 Å and 4 In at 3.20 Å", "Rh": "6 Rh (3 at 2.61 and 3 at 2.63 Å), 3 In at 3.07 Å and 3 Ca at 3.07 Å [icosahedron]", "In": "12 Rh at 3.07 Å and 4 Ca at 3.20 Å"}, "lowest_mixture_of_other_formulas": [{"formula": "CaRh2", "space_group": "P6_3/mmc", "share_of_atoms": 0.5, "formation_energy_eV_per_atom": -0.448, "structure_is_by_analogy": true}, {"formula": "RhIn", "space_group": "Pm-3m", "share_of_atoms": 0.333, "formation_energy_eV_per_atom": -0.515, "structure_is_from": "the Materials Project"}, {"formula": "Rh", "share_of_atoms": 0.167}], "energy_above_that_mixture_meV_per_atom": 85}, "notes_on_the_results": {"notes": ["No lower state came from starting with parallel or opposed spins."]}, "run_times": {"relaxation_and_ground_state": ["The learned potential PET-MAD, first guess at the structure, which DFT may not use (6 atoms): 9 s on 4 vCPUs (Intel Xeon).", "r²SCAN single point, 12 runs: from 4 s (6 atoms, 7×7×7 k-mesh, light settings) to 23 s (12 atoms, 216 k-points, spin-polarised, light settings) on 4 vCPUs, summing to 1.9 min.", "r²SCAN single point (12 atoms, 216 k-points, spin-polarised, light settings): 6 s on 16 vCPUs (AMD EPYC).", "r²SCAN relaxation (6 atoms, 7×7×7 k-mesh, 4 steps): 8 s on 4 vCPUs (Intel Xeon).", "r²SCAN single point with band energies (6 atoms, 432 k-points, bands at 83 k-points): 17 s on 4 vCPUs (Intel Xeon).", "Together these used 12 vCPU-minutes."]}}